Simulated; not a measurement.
{"film": "amorphous In–Ga oxide (In:Ga = 1:2)", "defect": "two H in an oxygen vacancy", "method": "Plane-wave PAW DFT in our DFT code, at the one k-point (¼, ¼, ¼) and at the film's own fixed lattice. r²SCAN found the structures, with the middle of a smooth cutoff at 330 eV in the searches and then at 540 eV. HSE06, DD-PBE0 and HISS are single points at those structures, at 510 eV. DD-PBE0 has 1/ε∞ = 0.284 of exact exchange, by the film's calculated ε∞, and HISS is a double range-separated hybrid. An even number of electrons was relaxed without spin, and then tested for a lower magnetic state in r²SCAN, but in the hybrids only at saddles with a narrow gap. \"HSE06, relaxed\" is no single point, but has each structure converged again in HSE06. At each charge DFT relaxed starting structures about the site, and for a full shell that stayed there a learned potential proposed more. The lowest form at the site was taken, which needn't be the lowest in the cell. Where hops were searched, it then settled, step by step, into any lower minimum that it reaches with its electrons kept, either over less than 0.2 eV or, if that minimum is no hop away, by a way no higher than its lowest hop. Values are for the settled form unless they say otherwise. At charge 0 only forms with both H on metals were searched, and others may lie lower. At +2, which was searched less widely, the pair is H₂, or one H on metal with a hydroxyl near it. A formation energy has the Fermi level at the conduction edge, counts O from ½O₂ and H from ½H₂ at rest, and has Kumagai and Oba's correction for a charge's images. A level (q/q′) is the Fermi level at which those charges tie. Levels are counted from the same method's conduction edge in the perfect cell, with its atoms at rest, so a negative one is in the gap and a positive one in the band. A hop moves an O or H by over 1.5 Å to another site, or changes what an H is bonded to. It keeps any trapped electrons at every minimum and saddle on its way, and in r²SCAN has a barrier back of at least 0.15 eV. Its barrier is r²SCAN's highest saddle over the start, with no zero-point energy or correction for images. Where it has several, those within 0.1 eV of that one were tested too, and some lower ones, as where its prefactor is large. Its rate adds the waiting time over any of them that lengthens the wait by a quarter or more in some method. An untested one may still be the slowest. A rate is along that one way, and counts no time in any minimum but the start. A hop's end may fall further. A single hop may be undone, so these aren't the activation energies of diffusion. Rates are from harmonic transition-state theory with quantum modes and no thermal expansion, times Skodje and Truhlar's tunnelling factor for a parabolic barrier. A prefactor is one saddle's rate divided by exp(−barrier/kT), so it includes the zero-point energy, which the barrier leaves out. Every method's rate has r²SCAN's prefactor, in which any other mode within 15 cm⁻¹ of zero counts as 15. A site that has no such form, as one that traps nothing, has no value. A hop is a site's lowest of its sort in r²SCAN, even where the defect would sooner ionise. A site has no value where none of that sort was converged, and may have none where its search suggests a lower one, so those that have one needn't be typical. Nor has it one in a method in which the hop is shallow, with a filled level at its start or a counted saddle over the conduction edge or within 0.3 eV of it. Two sites of a cell that give the same values, as where they lead to one form, count once. Each quantity is over the sites that have it in all the methods shown, and a method that lacks over a fifth of its sites isn't shown. Sites are grouped by the metals about the vacant site, the hydroxyl's O or the hydride, and for a level about the O that was taken out.", "film's_making": "The film is modelled by 8 cubic, periodic and stoichiometric cells of 180 atoms, with no surface and no hydrogen of their own. A learned potential cooled each from a melt, at 10 K/ps from 1,900 to 700 K, at no pressure. r²SCAN relaxed the cells to zero pressure, though a cube keeps a shear stress of about 1 GPa, and aged them: it put a vacancy (neutral, and +2) or a proton at each O, or a hydride beside each metal atom, relaxed, undid that and relaxed again, and kept any form that was over 0.04 eV lower with no O–O or metal–metal bond. A wider search can still find lower ones. A sputtered or ALD film isn't made so, and its structure may differ.", "known_errors": {"levels": "At 34 sites r²SCAN's search was repeated with twice the effort and another seed. Of their 60 forms, 49 kept their energy within 0.05 eV. Seven came out lower, by up to 0.4 eV (about 30% of r²SCAN's gap), and four higher, by up to 0.75. Forms in five compositions were relaxed again in cells eight times as large, in r²SCAN at the lower cutoff and with no new search. Some bare vacancies then gave their electrons to the band, and fell by 0.4 to 1.5 eV (30% of r²SCAN's gap or more), so the small cell can hold forms that a film wouldn't. They were all three neutral ones whose filled level lay within 0.3 eV of the conduction edge, three of 13 from there to 0.7, and seven of nine at +1 within 0.6, but none of 13 deeper forms. With electrons kept at the defect, 39 levels moved by 0.05 eV (root mean square; 4% of that gap), and 81 formation energies by 0.06, but 20 others, in which more than five atoms move over 0.5 Å, by 0.18 (15%). At the same structures, 16 r²SCAN levels differed in VASP by 0.04 eV, and 40 formation energies by 0.07 (root mean squares; 3 and 5% of the gap). From each method's conduction edge, 29 levels lay on average 0.57 eV higher in r²SCAN than in the RPA with G₀W₀'s edge, and 0.40 higher in HSE06 (19 and 14% of G₀W₀'s gap). DD-PBE0's and HISS's differed from the RPA's by 2 and 5% of it (root mean squares), though their gaps are 17% wider.", "hops": "At 34 sites r²SCAN's search was repeated with twice the effort and another seed. Of their 50 lowest barriers, 37 stayed within 0.05 eV. The rest moved by a median of 24%, and three several-fold, mostly as the defect began in another form. At the full cutoff and with opposite finite differences, 12 hops' r²SCAN prefactors moved by 0.08 of a decade (root mean square; 20%), but the harmonic approximation itself wasn't tested. Converged again in cells eight times as large, in r²SCAN at the lower cutoff, 61 barriers moved by 0.10 eV (root mean square; 12% of their mean), and most where the defect rearranges the film widely. Nine more had saddles whose filled level lay over r²SCAN's conduction edge or within 0.3 eV of it, and at least four of those ionised. Even with their electrons kept at the defect, the nine fell by 25% on average (17% in HSE06 at those structures), and two by over 75%. At the same structures, 31 r²SCAN barriers differed in VASP by 0.05 eV (root mean square; 6%). Against the RPA at the same structures, 36 barriers of defects with H were on average 12% lower in r²SCAN, and 7 to 8% in HSE06 and DD-PBE0, while HISS's scattered by 12%. For 24 of bare vacancies, the root mean square difference was 5% in HSE06 and DD-PBE0, 10% in r²SCAN and 14% in HISS."}, "lab_check": {"levels": "We found no measured thermodynamic level or formation energy of this defect in an amorphous film, so those and their trends with composition are unchecked. HSE06's gap of amorphous InGaZnO₄ is 21% under measured ones, and DD-PBE0's and HISS's are 8 to 9% over.", "hops": "We found no measured barrier or rate that is known to be this defect's, so these values are unchecked. Models of films' anneals and transistors' drift that were built on like calculations have missed their tests against measurements."}, "density_g/cm³": 5.82, "sites": "8 in 8 cells, each chosen at random, apart from its cell's others", "mean_gap_eV": {"r²SCAN": 1.85, "HSE06": 2.92, "DD-PBE0": 3.95, "HISS": 3.9, "HSE06, relaxed": 2.97}, "sites_that_trap_no_further_electrons_in_r²SCAN,_which_alone_searched_them": 0, "other_sites_by_their_stable_charge_at_the_conduction_edge,_before_any_hop": {"r²SCAN": {"+2": 8}, "HSE06": {"+2": 7, "0": 1}, "DD-PBE0": {"0": 5, "+2": 3}, "HISS": {"0": 5, "+2": 3}, "HSE06, relaxed": {"+2": 6, "0": 1}}, "the level (+2/0) from the conduction edge, in eV": {"sites": 7, "mean": {"r²SCAN": 0.57, "HSE06": 0.39, "DD-PBE0": -0.06, "HISS": -0.02, "HSE06, relaxed": 0.35}, "standard_deviation": {"r²SCAN": 0.27, "HSE06": 0.27, "DD-PBE0": 0.28, "HISS": 0.28, "HSE06, relaxed": 0.27}, "least": {"r²SCAN": 0.06, "HSE06": -0.14, "DD-PBE0": -0.59, "HISS": -0.56, "HSE06, relaxed": -0.17}, "most": {"r²SCAN": 0.9, "HSE06": 0.69, "DD-PBE0": 0.24, "HISS": 0.24, "HSE06, relaxed": 0.66}}, "the level (+2/0) from the conduction edge once each charge has made the most downhill of its lowest few hops, if any, in eV": {"sites": 7, "mean": {"r²SCAN": 0.51, "HSE06": 0.33, "DD-PBE0": -0.11, "HISS": -0.06, "HSE06, relaxed": 0.3}, "standard_deviation": {"r²SCAN": 0.22, "HSE06": 0.23, "DD-PBE0": 0.23, "HISS": 0.25, "HSE06, relaxed": 0.23}, "least": {"r²SCAN": 0.06, "HSE06": -0.14, "DD-PBE0": -0.59, "HISS": -0.56, "HSE06, relaxed": -0.17}, "most": {"r²SCAN": 0.67, "HSE06": 0.53, "DD-PBE0": 0.09, "HISS": 0.19, "HSE06, relaxed": 0.49}}, "the formation energy at charge +2, in eV": {"sites": 7, "mean": {"r²SCAN": 2.87, "HSE06": 3.11, "DD-PBE0": 4.0, "HISS": 4.07, "HSE06, relaxed": 3.17}, "standard_deviation": {"r²SCAN": 0.29, "HSE06": 0.34, "DD-PBE0": 0.35, "HISS": 0.39, "HSE06, relaxed": 0.32}, "least": {"r²SCAN": 2.45, "HSE06": 2.66, "DD-PBE0": 3.53, "HISS": 3.61, "HSE06, relaxed": 2.72}, "most": {"r²SCAN": 3.25, "HSE06": 3.57, "DD-PBE0": 4.47, "HISS": 4.55, "HSE06, relaxed": 3.59}}, "the formation energy at charge 0, in eV": {"sites": 8, "mean": {"r²SCAN": 4.05, "HSE06": 3.89, "DD-PBE0": 3.88, "HISS": 4.01, "HSE06, relaxed": 3.89}, "standard_deviation": {"r²SCAN": 0.41, "HSE06": 0.4, "DD-PBE0": 0.4, "HISS": 0.42, "HSE06, relaxed": 0.4}, "least": {"r²SCAN": 3.3, "HSE06": 3.19, "DD-PBE0": 3.21, "HISS": 3.41, "HSE06, relaxed": 3.18}, "most": {"r²SCAN": 4.34, "HSE06": 4.29, "DD-PBE0": 4.31, "HISS": 4.55, "HSE06, relaxed": 4.29}}, "the energy of filling the same site's vacancy from H₂, from charge 0 to 0, for each H and with electrons at the conduction edge, in eV": {"sites": 8, "mean": {"r²SCAN": 0.12, "HSE06": 0.14, "DD-PBE0": 0.1, "HISS": 0.0, "HSE06, relaxed": 0.14}, "standard_deviation": {"r²SCAN": 0.13, "HSE06": 0.14, "DD-PBE0": 0.15, "HISS": 0.2, "HSE06, relaxed": 0.14}, "least": {"r²SCAN": -0.09, "HSE06": -0.15, "DD-PBE0": -0.23, "HISS": -0.46, "HSE06, relaxed": -0.15}, "most": {"r²SCAN": 0.3, "HSE06": 0.26, "DD-PBE0": 0.24, "HISS": 0.21, "HSE06, relaxed": 0.26}}, "the energy of filling the same site's vacancy from H₂, from charge +2 to 0, for each H and with electrons at the conduction edge, in eV": {"sites": 8, "mean": {"r²SCAN": 0.27, "HSE06": 0.1, "DD-PBE0": -0.36, "HISS": -0.35, "HSE06, relaxed": 0.07}, "standard_deviation": {"r²SCAN": 0.53, "HSE06": 0.53, "DD-PBE0": 0.53, "HISS": 0.55, "HSE06, relaxed": 0.53}, "least": {"r²SCAN": -0.84, "HSE06": -1.04, "DD-PBE0": -1.51, "HISS": -1.55, "HSE06, relaxed": -1.07}, "most": {"r²SCAN": 0.9, "HSE06": 0.74, "DD-PBE0": 0.29, "HISS": 0.31, "HSE06, relaxed": 0.71}}, "the barrier of the lowest hop found at charge 0 (H moves among the metals), in eV": {"sites": 8, "mean": {"r²SCAN": 0.83, "HSE06": 0.91, "DD-PBE0": 0.95, "HISS": 1.09, "HSE06, relaxed": 0.91}, "standard_deviation": {"r²SCAN": 0.39, "HSE06": 0.41, "DD-PBE0": 0.43, "HISS": 0.48, "HSE06, relaxed": 0.42}, "least": {"r²SCAN": 0.47, "HSE06": 0.52, "DD-PBE0": 0.55, "HISS": 0.65, "HSE06, relaxed": 0.52}, "most": {"r²SCAN": 1.67, "HSE06": 1.76, "DD-PBE0": 1.81, "HISS": 2.01, "HSE06, relaxed": 1.77}}, "log10 of the rate per second of the lowest hop found at charge 0 (H moves among the metals), at 100 °C": {"sites": 8, "mean": {"r²SCAN": 2.4, "HSE06": 1.3, "DD-PBE0": 0.9, "HISS": -1.0, "HSE06, relaxed": 1.4}, "standard_deviation": {"r²SCAN": 5.5, "HSE06": 5.8, "DD-PBE0": 6.0, "HISS": 6.6, "HSE06, relaxed": 5.9}}, "log10 of the rate per second of the lowest hop found at charge 0 (H moves among the metals), at 250 °C": {"sites": 8, "mean": {"r²SCAN": 5.5, "HSE06": 4.7, "DD-PBE0": 4.4, "HISS": 3.1, "HSE06, relaxed": 4.8}, "standard_deviation": {"r²SCAN": 4.1, "HSE06": 4.2, "DD-PBE0": 4.4, "HISS": 4.8, "HSE06, relaxed": 4.3}}, "log10 of the rate per second of the lowest hop found at charge 0 (H moves among the metals), at 400 °C": {"sites": 8, "mean": {"r²SCAN": 7.2, "HSE06": 6.6, "DD-PBE0": 6.3, "HISS": 5.3, "HSE06, relaxed": 6.7}, "standard_deviation": {"r²SCAN": 3.3, "HSE06": 3.4, "DD-PBE0": 3.5, "HISS": 3.8, "HSE06, relaxed": 3.4}}, "the barrier of the lowest hop found at charge 0 (from two H on metals to one H on metal and a hydroxyl), in eV": {"sites": 4, "mean": {"HSE06": 1.01, "DD-PBE0": 1.06, "HISS": 1.25, "HSE06, relaxed": 1.01}, "standard_deviation": {"HSE06": 0.23, "DD-PBE0": 0.24, "HISS": 0.29, "HSE06, relaxed": 0.24}, "least": {"HSE06": 0.75, "DD-PBE0": 0.81, "HISS": 1.01, "HSE06, relaxed": 0.75}, "most": {"HSE06": 1.3, "DD-PBE0": 1.37, "HISS": 1.65, "HSE06, relaxed": 1.32}, "note": "In r²SCAN the hop is shallow at 2 of them, where a larger cell would probably lower its barrier."}, "log10 of the rate per second of the lowest hop found at charge 0 (from two H on metals to one H on metal and a hydroxyl), at 100 °C": {"sites": 4, "mean": {"HSE06": 0.7, "DD-PBE0": 0.0, "HISS": -2.5, "HSE06, relaxed": 0.7}, "standard_deviation": {"HSE06": 3.6, "DD-PBE0": 3.6, "HISS": 4.3, "HSE06, relaxed": 3.7}}, "log10 of the rate per second of the lowest hop found at charge 0 (from two H on metals to one H on metal and a hydroxyl), at 250 °C": {"sites": 4, "mean": {"HSE06": 4.3, "DD-PBE0": 3.8, "HISS": 2.0, "HSE06, relaxed": 4.2}, "standard_deviation": {"HSE06": 2.6, "DD-PBE0": 2.6, "HISS": 3.0, "HSE06, relaxed": 2.7}}, "log10 of the rate per second of the lowest hop found at charge 0 (from two H on metals to one H on metal and a hydroxyl), at 400 °C": {"sites": 4, "mean": {"HSE06": 6.3, "DD-PBE0": 5.9, "HISS": 4.5, "HSE06, relaxed": 6.3}, "standard_deviation": {"HSE06": 2.0, "DD-PBE0": 2.1, "HISS": 2.4, "HSE06, relaxed": 2.1}}, "the barrier of the lowest hop found at charge 0 (from two H on metals to H₂), in eV": {"sites": 4, "mean": {"HSE06": 1.65, "DD-PBE0": 1.71, "HISS": 1.86, "HSE06, relaxed": 1.65}, "standard_deviation": {"HSE06": 0.51, "DD-PBE0": 0.52, "HISS": 0.58, "HSE06, relaxed": 0.51}, "least": {"HSE06": 1.11, "DD-PBE0": 1.17, "HISS": 1.32, "HSE06, relaxed": 1.1}, "most": {"HSE06": 2.33, "DD-PBE0": 2.41, "HISS": 2.68, "HSE06, relaxed": 2.33}, "note": "In r²SCAN the hop is shallow at 1 of them, where a larger cell would probably lower its barrier."}, "log10 of the rate per second of the lowest hop found at charge 0 (from two H on metals to H₂), at 100 °C": {"sites": 4, "mean": {"HSE06": -7.7, "DD-PBE0": -8.5, "HISS": -10.6, "HSE06, relaxed": -7.7}, "standard_deviation": {"HSE06": 5.8, "DD-PBE0": 5.9, "HISS": 6.7, "HSE06, relaxed": 5.8}}, "log10 of the rate per second of the lowest hop found at charge 0 (from two H on metals to H₂), at 250 °C": {"sites": 4, "mean": {"HSE06": -1.6, "DD-PBE0": -2.2, "HISS": -3.7, "HSE06, relaxed": -1.6}, "standard_deviation": {"HSE06": 3.9, "DD-PBE0": 4.0, "HISS": 4.6, "HSE06, relaxed": 3.9}}, "log10 of the rate per second of the lowest hop found at charge 0 (from two H on metals to H₂), at 400 °C": {"sites": 4, "mean": {"HSE06": 1.8, "DD-PBE0": 1.4, "HISS": 0.2, "HSE06, relaxed": 1.8}, "standard_deviation": {"HSE06": 2.8, "DD-PBE0": 2.9, "HISS": 3.4, "HSE06, relaxed": 2.8}}}